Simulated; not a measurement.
{"formula": "Ca2GeB2O7", "space_group": "P-42_1m", "property": "Pockels effect", "method": {"name": "r²SCAN perturbation theory for χ⁽²⁾, the Raman tensors, the Born charges and the vibrations at Γ, in a clamped cell at 0 K and at low optical frequency", "program": "The DFT code, with our own scripts for combining those by Veithen, Gonze and Ghosez's formula", "known_error": "In our tests on ten bulk crystals with gaps over 1.5 eV in r²SCAN, a main entry was typically 16% from the measured one and 0.6 to 1.3 times it, but three or four times off against films of AlN and GaN, and other entries were rougher."}, "notes": ["r is in Voigt's notation, with x, y and z along a, b and c. Symmetry gives the entries that aren't listed, and all change sign in the inverted crystal.", "Each largest value is over all polarisations of the light and directions of the field. The field's sense, which isn't given, is the one that makes r positive, and its parts' signs follow that.", "A field E changes the refractive index n by −n³rE/2.", "A direction in square brackets is a lattice vector's.", "The remaining notes are on the crystal's structure and ground state.", "The gap in r²SCAN is typically 20 to 30% too narrow, by our tests."], "values": {"largest_r_pm_per_V": 0.11, "largest_n3r_pm_per_V": 0.6, "largest_n3r_over_the_permittivity_along_the_field_pm_per_V": 0.08, "of_the_largest_r": {"light_polarised": "at θ = 74° from z and φ = 45° from x", "field": "at θ = 23° from z and φ = 45° from x", "electrons_part_pm_per_V": 0.01, "ions_part_pm_per_V": 0.09, "clamped_permittivity_along_the_field": 8.31, "vibrations_that_give_most": [{"frequency_cm-1": 282, "part_pm_per_V": 0.13, "kinetic_energy": "32% on O, 31% on Ge and 29% on Ca"}, {"frequency_cm-1": 228, "part_pm_per_V": -0.11, "kinetic_energy": "56% on Ca, 23% on Ge and 21% on O"}, {"frequency_cm-1": 336, "part_pm_per_V": -0.09, "kinetic_energy": "63% on O and 28% on Ca"}]}, "of_the_largest_n3r": {"light_polarised": "along [110]", "field": "along c", "refractive_index": 1.776, "r_pm_per_V": 0.11, "electrons_part_pm_per_V": 0.01, "ions_part_pm_per_V": 0.09, "vibrations_that_give_most": [{"frequency_cm-1": 282, "part_pm_per_V": 0.15, "kinetic_energy": "32% on O, 31% on Ge and 29% on Ca"}, {"frequency_cm-1": 228, "part_pm_per_V": -0.12, "kinetic_energy": "56% on Ca, 23% on Ge and 21% on O"}]}, "r_pm_per_V": {"r63": -0.11, "r41": -0.08}, "electrons_parts_pm_per_V": {"r63": -0.01, "r41": -0.01}, "ions_parts_pm_per_V": {"r63": -0.09, "r41": -0.06}, "refractive_indices_for_light_polarised": {"across c": 1.776, "along c": 1.745}}, "structure": {"cell": {"a": 7.247, "c": 4.814}, "sites": [["Ca", "4e", 0.1595, 0.6595, 0.4907], ["Ge", "2a", 0, 0, 0], ["B", "4e", 0.3687, 0.8687, 0.0459], ["O", "2c", 0, 0.5, 0.838], ["O", "4e", 0.355, 0.855, 0.76], ["O", "8f", 0.0792, 0.1851, 0.7978]], "relaxed_in": "r²SCAN", "starting_structure": "a guess, made by putting other elements into another crystal's structure, and relaxing or resizing it with learned potentials"}, "ground_state": {"method": "r²SCAN", "program": "dft", "energy_above_hull_meV_per_atom": 0, "magnetic_order": "none"}, "notes_on_the_results": {"notes": ["The electrons' response keeps r²SCAN's own gap, which is about 5.3 eV on its k-mesh, though a mesh can miss the band edges. The cell is clamped, as above its acoustic resonances, so the part that a piezoelectric strain adds is left out.", "The ratio of n³r to the clamped permittivity along the field is largest for about the same light and field as n³r. That permittivity is 7.89."]}, "run_times": {"this_property": ["r²SCAN DFPT Raman tensors and χ⁽²⁾ with their ground state (24 atoms, 36 k-points, further k-points of its own for the field's response): 50 s on 16 vCPUs (AMD EPYC).", "r²SCAN DFPT Γ-point phonons, permittivity and Born charges with their ground state (24 atoms, 48 k-points, further k-points of its own for the field's response): 35 s on 16 vCPUs (AMD EPYC).", "Together these used 23 vCPU-minutes."]}}